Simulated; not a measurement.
{"material": "A free film of polar orthorhombic (Pca2₁) Hf0.5Zr0.5O2 with (011) faces, 8 layers of cations thick, at -3% biaxial strain, with 1 × (OH⁻ added on the polarisation's positive face and H⁺ added on its negative one) in the cell", "series": ["A free film of polar orthorhombic (Pca2₁) Hf0.5Zr0.5O2 with (011) faces, 8 layers of cations thick, with 1 × (OH⁻ added on the polarisation's positive face and H⁺ added on its negative one) in the cell. What changes is the strain.", "A free film of polar orthorhombic (Pca2₁) Hf0.5Zr0.5O2 with (011) faces, 8 layers of cations thick, at -3% biaxial strain. What changes is what cancels the polarisation's bound charge.", "A free film of a compound in the phase polar orthorhombic (Pca2₁) with (011) faces, 8 layers of cations thick, at -3% biaxial strain, with 1 × (OH⁻ added on the polarisation's positive face and H⁺ added on its negative one) in the cell. What changes is the compound."], "method": "Plane-wave PAW DFT in VASP 6.6.1, with static nuclei and a 600 eV cutoff, on a neutral periodic film of Zr8Hf8O33H2 with 14 Å of vacuum and a dipole correction. It was cut from the crystal's r²SCAN+rVV10 structure (indexed on a cell of 5.248, 5.039 and 5.061 Å at 90.0°, 90.2° and 90.0°), with a face of 5.091 × 6.928 Å at 89.9°. Hf and Zr fill alternate planes, which cross the film. Energies are on a 2×1 k-mesh that is shifted off Γ. Levels are on a 2×2 one with Γ, which can miss a band's edge, and so are HSE06's energies, as differences from r²SCAN+rVV10's. One-shot HSE06 is HSE06's energy and levels on r²SCAN+rVV10's orbitals, without self-consistency. There is no vibrational energy, substrate or electrode. The learned potential PET-MAD, with an electrostatic term of ours, relaxed 1072 arrangements of a face on 2 cuts of the crystal, with the inside held, and then 63 whole films. It also relaxed 13 starts made from the forms that like films take at another thickness or strain, in a smaller cell or in a like compound, or from its own with Hf and Zr exchanged. This film comes from such a start. With steps from PET-MAD, r²SCAN+rVV10 relaxed 9 structures, and this is the lowest that keeps the phase. The others ended +0.01, +0.02, +0.03, +0.05, +0.06, +0.08, +0.10 and -0.20 eV from it. No larger cell was searched, and no other phase unless this film or a like one fell into it. Every atom was free, with no symmetry. The other functionals' values are single points on that structure and on its crystal's. By our own marks, a film keeps its phase if at most a twentieth of its middle layers' bonds break, as few are new, and as vectors they lie within 0.35 Å of the crystal's on average. A bond that moves by over 1.2 Å counts as broken.", "known_errors": ["We have no measured energy for this sort of ending.", "The crystals' ionisation energies in HSE06, one-shot or self-consistent, against 9 from photoemission on oxides and GaN: 7% off on average (our mark is 10%), and 3 are too large in size; the changes between them are 71% off (mark 50%), and 24 of 27 go the right way. This missed our marks.", "A search with twice the effort, from another seed, found a lower form, by over 0.02 J/m², in 3 of 34 films with an ending or moved ions that keep their phase. The largest gain was 0.09 J/m², or 8% of their mean surface energy.", "The records give the forms so found, but a film with no such start may have missed as much.", "With hydrogen on the faces, the levels depend on which of several nearly tied arrangements is lowest. In 33 of our first 94 watered films with several forms, those within 0.1 eV of each other differed by over 0.5 eV in the vacuum's step, and by up to 1.9 eV, or 30% of an ionisation energy.", "In PBEsol, Quantum ESPRESSO's energies for each area differ from VASP's by 1.1% on average, in 82 of our bare films.", "On average over the 306 of our bare Hf0.5Zr0.5O2 films that had both, one-shot HSE06 differs from self-consistent HSE06 by 0.2% in the energy for each area, +0.05 eV (+0.6%) in the ionisation energy and +0.13 eV (+2.4%) in the gap."], "doubts": ["Some of these results are doubtful; see the notes after them."], "thickness_at_the_crystal's_density_nm": 1.47, "r²SCAN+rVV10_phase": "Of the 81 bonds that its middle has as cut, it has broken 1, and it has made 4 new. As vectors they lie 0.27 Å from the crystal's. The coordination there is 6.8. So it keeps its phase. It is only metastable, as another film that was found lies 0.20 eV a cell (12 meV per cation) lower in r²SCAN+rVV10, at the same lattice. Of the 81 bonds that that one's middle has as cut, it has broken 4, and it has made 7 new. As vectors they lie 0.48 Å from the crystal's. The coordination there is 6.6. So it has left its phase, as it was cut. Of the compound's crystals that we calculated, each turned and strained to fit, the nearest to its middle is tetragonal (P4₂/nmc), with the atoms a root-mean-square 0.22 Å off, and the next is polar orthorhombic (Pca2₁), at 0.37 Å. That is no close fit.", "energies": {"about": "The film's energy over that of its crystal under the same strain and the gases, for the area of its two faces, so it's their mean. The cell takes up 1 H2O, as free molecules at 0 K.", "surface_energy_J_per_m2": {"r²SCAN+rVV10": 1.354, "r²SCAN": 1.107, "PBEsol": 1.033, "LDA": 1.251, "one-shot HSE06": 1.025, "HSE06": 1.019, "spread_as_percent_of_the_main_value": 25}, "the_compound's_usual_phase": "monoclinic (P2₁/c)", "the_film's_energy_over_that_phase's_crystal_and_the_gases_meV_per_cation": {"r²SCAN+rVV10": 487.8, "r²SCAN": 446.2, "PBEsol": 405.4, "LDA": 419.1, "one-shot HSE06": 423.2, "HSE06": 421.9}, "its_own_crystal's_part_of_that_meV_per_cation": {"r²SCAN+rVV10": 115.3, "r²SCAN": 141.7, "PBEsol": 121.2, "LDA": 75.0, "one-shot HSE06": 141.1, "HSE06": 141.5}, "energy_of_the_change_from_the_bare_film_eV": {"for": "each pair of charges", "r²SCAN+rVV10": -4.435, "r²SCAN": -4.317, "PBEsol": -4.206, "LDA": -4.597, "one-shot HSE06": -4.092, "HSE06": -4.092, "methods_agree_on_the_sign": "yes"}}, "r²SCAN+rVV10_stress": {"about": "The film's stress beyond its crystal's, as the mean of its two faces. It's positive where a face would shrink, and x is along the cell's first axis.", "surface_stress_N_per_m": {"xx": 4.08, "yy": 8.08, "xy": -0.42}, "the_crystal's_own_GPa": {"xx": -13.63, "yy": -11.32, "xy": -0.1}}, "r²SCAN+rVV10_polarisation": {"the_crystal's_bound_charge_by_formal_charges": "1.04 e on each face of the cell (47 μC/cm²), positive on the bottom", "opposite_charge_of_the_moved_ions_e": 1, "cations'_mean_shift_against_the_anions_along_x_y_and_the_normal_A": {"in_the_crystal": [0.016, 0.189, -0.239], "in_the_film's_middle": [0.018, 0.093, -0.231]}, "about_that_shift": "The film's is the crystal's, plus the mean change in each middle cation's offset from the centre of the 8 anions that are its nearest in the unstrained crystal.", "that_shift_in_the_middle_along_the_crystal's_as_percent_of_it": 78}, "levels_eV": {"the_top's_vacuum_over_the_bottom's": {"r²SCAN+rVV10": -1.18, "r²SCAN": -1.19, "PBEsol": -1.01, "LDA": -0.95, "HSE06": -1.39}, "about_the_edges": "Against the vacuum beside each face. The film's own edges are its last filled and first empty levels, wherever in the film they lie. The crystal's edges are those of the bulk, placed by the mean potential at the middle layers' cations, so they leave out surface states and confinement.", "the_film's_own_edges": {"r²SCAN+rVV10": {"top": {"ionisation_energy": 5.68, "electron_affinity": 1.99}, "bottom": {"ionisation_energy": 6.86, "electron_affinity": 3.17}, "gap": 3.69}, "one-shot HSE06": {"top": {"ionisation_energy": 6.44, "electron_affinity": 1.52}, "bottom": {"ionisation_energy": 7.62, "electron_affinity": 2.7}, "gap": 4.92}, "HSE06": {"top": {"ionisation_energy": 6.25, "electron_affinity": 1.55}, "bottom": {"ionisation_energy": 7.64, "electron_affinity": 2.93}, "gap": 4.7}}, "the_crystal's_edges": {"r²SCAN+rVV10": {"top": {"ionisation_energy": 6.23, "electron_affinity": 1.66}, "bottom": {"ionisation_energy": 7.41, "electron_affinity": 2.85}, "gap": 4.57}, "one-shot HSE06": {"top": {"ionisation_energy": 6.98, "electron_affinity": 1.2}, "bottom": {"ionisation_energy": 8.16, "electron_affinity": 2.39}, "gap": 5.78}, "HSE06": {"top": {"ionisation_energy": 6.86, "electron_affinity": 1.16}, "bottom": {"ionisation_energy": 8.24, "electron_affinity": 2.54}, "gap": 5.7}}, "change_in_the_crystal's_ionisation_energy_from_the_bare_film_as_the_faces'_mean": {"r²SCAN+rVV10": -0.42, "one-shot HSE06": -0.42, "HSE06": -0.42, "methods_agree_on_the_sign": "yes"}}, "r²SCAN+rVV10_structure": {"about": "Coordinations are Hoppe's effective ones, with their weighted bond lengths. An anion's charge is Bader's, with its hydrogens'. A face's anions are those down to 1.2 Å under its outer layer of cations.", "space_group_within_0.05_A": "P1", "its_cut_leaves_two_like_faces": false, "the_crystal": {"coordination": 6.8, "bond_A": 2.119, "bader_charge_e": 2.66, "anions": ["4 O on 3 cations at 2.09 Å, -1.33 e", "4 O on 4 cations at 2.16 Å, -1.34 e"]}, "layers_of_cations_from_the_top": {"coordination": [5.7, 6.7, 6.9, 6.8, 6.6, 6.8, 6.6, 5.5], "bond_A": [2.106, 2.139, 2.155, 2.144, 2.123, 2.124, 2.111, 2.065], "bader_charge_e": [2.62, 2.67, 2.68, 2.68, 2.65, 2.66, 2.64, 2.61]}, "spacings_between_them_A": [1.599, 2.108, 1.838, 1.899, 1.789, 1.997, 1.471], "their_changes_from_the_crystal's_percent": [-12.7, 14.3, 0.3, 3.0, -2.4, 8.3, -19.7], "each_face's_anions_and_any_foreign_ones_inside": {"top": ["4 O on 3 cations at 2.12 Å, -1.32 e", "1 OH on 2 cations at 2.25 Å, -0.72 e"], "bottom": ["1 O on 2 cations at 1.97 Å, -1.25 e", "3 O on 3 cations at 2.08 Å, -1.29 e", "1 OH on 1 cation at 1.95 Å, -0.65 e"]}, "cell_A": [[5.091, 0.0, 0.0], [0.018, 6.928, 0.0], [0.0, 0.0, 30.6]], "fractional_positions": {"H": "0.1535 0.9713 0.7719; 0.8644 0.0154 0.2281", "O": "0.3442 0.9704 0.7712; 0.7657 0.4838 0.7474; 0.2865 0.4928 0.7454; 0.7772 0.9817 0.7377; 0.2027 0.2015 0.7008; 0.2333 0.7651 0.6916; 0.7377 0.7123 0.6786; 0.7192 0.2538 0.6780; 0.2806 0.4692 0.6399; 0.2594 0.0054 0.6245; 0.7549 0.9859 0.6180; 0.7442 0.4856 0.6112; 0.1567 0.7213 0.5765; 0.2009 0.2657 0.5637; 0.6684 0.7452 0.5555; 0.7021 0.2229 0.5538; 0.3182 0.9819 0.5167; 0.2574 0.5306 0.5003; 0.8340 0.9522 0.4952; 0.7466 0.4923 0.4928; 0.1083 0.2453 0.4593; 0.2238 0.7871 0.4387; 0.5836 0.1639 0.4373; 0.7227 0.7379 0.4290; 0.8398 0.3925 0.3891; 0.2932 0.4956 0.3873; 0.2295 0.0463 0.3771; 0.7361 0.9946 0.3654; 0.6497 0.6364 0.3292; 0.1561 0.7645 0.3259; 0.2443 0.2739 0.3125; 0.7478 0.2656 0.3105; 0.9522 0.9562 0.2523", "Zr": "0.5265 0.2358 0.7371; 0.9677 0.9850 0.6752; 0.4831 0.7267 0.6170; 0.9439 0.4930 0.5534; 0.4541 0.2488 0.4965; 0.9416 0.0197 0.4285; 0.4493 0.7767 0.3740; 0.9899 0.4974 0.3303", "Hf": "0.5277 0.7307 0.7358; 0.0305 0.4839 0.6932; 0.4999 0.2420 0.6136; 0.9883 0.9858 0.5571; 0.5196 0.7607 0.4899; 0.0180 0.5251 0.4410; 0.5094 0.2578 0.3650; 0.0034 0.0400 0.3125"}}, "notes_on_the_results": {"doubts": ["The bare film that its change counts from lies on another cut of the crystal, so that change includes rearranging the film from one cut to the other.", "The bare film that its change counts from is only metastable, 0.79 J/m² over one that has left the phase, in r²SCAN+rVV10.", "No barrier towards the lower film was calculated, so this one may only rest on a shoulder on the way there."]}, "run_times": ["a crystal's r²SCAN+rVV10 relaxation in VASP, with steps from PET-MAD, 5 runs (12 to 24 atoms): 246 to 776 s each on 16 vCPUs (AMD EPYC, Intel Xeon).", "a crystal's r²SCAN+rVV10 relaxation in VASP, with steps from PET-MAD (12 atoms): 557 s on 8 vCPUs (AMD EPYC).", "a search of the faces with the learned potential PET-MAD, 6 runs (48 to 51 atoms): 323 to 761 s each on 16 vCPUs (AMD EPYC, Intel Xeon).", "a film's r²SCAN+rVV10 relaxation in VASP, with steps from PET-MAD, 19 runs (48 to 51 atoms): 425 to 2,814 s each on 16 vCPUs (AMD EPYC, Intel Xeon).", "relaxations with the learned potential PET-MAD, 5 runs (48 to 51 atoms): 44 to 117 s each on 8 vCPUs (AMD EPYC, Intel Xeon).", "a film's single points in VASP, in r²SCAN+rVV10, r²SCAN, PBEsol and the LDA, with Bader's charges by critic2, 2 runs (48 to 51 atoms): 647 to 774 s each on 16 vCPUs (AMD EPYC, Intel Xeon).", "a film's one-shot HSE06 single point in VASP, after one in r²SCAN+rVV10, 2 runs (48 to 51 atoms): 857 to 867 s each on 16 vCPUs (AMD EPYC, Intel Xeon).", "a film's HSE06 single point in VASP, after one in r²SCAN+rVV10, 2 runs (48 to 51 atoms): 5,406 to 6,234 s each on 32 vCPUs (AMD EPYC, Intel Xeon).", "a crystal's single points in VASP, in r²SCAN+rVV10, r²SCAN, PBEsol and the LDA, with Bader's charges by critic2, 2 runs (12 atoms): 135 to 154 s each on 8 vCPUs (AMD EPYC).", "a crystal's one-shot HSE06 single point in VASP, after one in r²SCAN+rVV10, 4 runs (12 atoms): 174 to 210 s each on 8 vCPUs (AMD EPYC).", "a crystal's HSE06 single point in VASP, after one in r²SCAN+rVV10, 4 runs (12 atoms): 835 to 1,441 s each on 32 vCPUs (AMD EPYC, Intel Xeon).", "a crystal's single points in VASP, in r²SCAN+rVV10, r²SCAN, PBEsol and the LDA, with Bader's charges by critic2, 2 runs (12 atoms): 169 to 322 s each on 16 vCPUs (AMD EPYC).", "a molecule's r²SCAN+rVV10 relaxation in VASP, and its single points in the other functionals (3 atoms): 457 s on 16 vCPUs (AMD EPYC)."]}